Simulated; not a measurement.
{"formula": "CaAg2Sb2", "space_group": "Cmcm", "property": "plasma frequency and Fermi velocity", "method": {"name": "r²SCAN", "program": "The DFT code and BoltzTraP2 26.3.1", "known_error": "In our tests on 28 metals, its plasma frequencies missed the measured ones by 13% in the median and were mostly too high, most of all in the magnets Fe and FeSn, at 1.7 and 2.6 times the measured."}, "caution": "Some of these results are doubtful; see the notes after them.", "values": {"plasma_frequency_eV": null, "rms_fermi_velocity_1e5_m_per_s": null, "resistivity_times_mean_free_path_1e-16_ohm_m2": null}, "structure": {"cell": {"a": 4.451, "b": 24.988, "c": 4.372}, "sites": [["Ca", "4c", 0, 0.1471, 0.25], ["Ag", "4c", 0, 0.5356, 0.25], ["Ag", "4c", 0, 0.9617, 0.25], ["Sb", "4c", 0, 0.3939, 0.25], ["Sb", "4c", 0, 0.7493, 0.25]], "relaxed_in": "r²SCAN", "starting_structure": "a calculated one from the Alexandria database"}, "ground_state": {"method": "r²SCAN", "program": "dft", "energy_above_hull_meV_per_atom": 64, "magnetic_order": "none"}, "notes_on_the_results": {"notes": ["The sums over the Fermi surface are at 300 K, without spin–orbit coupling. The plasma frequency is Drude's, unscreened. All electrons are taken to have one mean free path λ, which isn't calculated. Correlations that make electrons heavier are left out. The figures below failed a check, so they are only a guide, and aren't given as values.", "The plasma frequency is 5.43 eV along a, 4.95 along c and 1.87 along b, with a root mean square of 4.38. The root-mean-square velocity is 6.55 × 10⁵ m/s. On their own k-mesh, these sums have 0.42 states per eV and atom at the Fermi level.", "The resistivity times λ is 13.5 × 10⁻¹⁶ Ω m² along a, 15.2 along c and 67.4 along b, with a harmonic mean of 19.4.", "These figures aren't quite converged: between the two densest k-meshes that were used, the lowest, the middle and the highest plasma frequency differ by 0.00, 0.21 and 0.27 eV, and their root mean square by 4%.", "These figures fail our check of the slopes at some points, where the interpolated ones are about 11% too shallow."]}, "run_times": {"this_property": ["r²SCAN single point with band energies, 31 runs (10 atoms, 243 k-points): from 10 s (bands at 70 k-points) to 46 s (bands at 1,209 k-points) on 16 vCPUs (AMD EPYC), summing to 16 min.", "BoltzTraP2, band interpolation and Boltzmann transport, 5 runs (10 atoms, 6 bands): from 6 s (70 irreducible k-points) to 61 s (2,613 irreducible k-points) on 4 vCPUs (AMD EPYC), summing to 91 s.", "BoltzTraP2, band interpolation and Boltzmann transport, 2 runs (10 atoms, 6 bands): 3.5 min (7,018 irreducible k-points) and 18 min (14,504 irreducible k-points) on 32 vCPUs (AMD EPYC).", "Together these used 16 vCPU-hours."]}}